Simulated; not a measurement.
{"formula": "Pd5Ga3", "space_group": "Pbam", "property": "vacancy", "of": {"defect": "Ga vacancy", "site": ["Ga", "4h", 0.1514, 0.8541, 0.5], "charge": 0}, "method": {"name": "r²SCAN supercell, relaxed in a fixed cell", "program": "dft", "known_error": "In 25 pure metals the vacancy's energy was 0.3 eV from the measured one on average and up to 1.1 eV off; no alloy or metallic compound was checked, and of magnetic compounds only two oxides, whose O vacancies were 0.3 and 0.9 eV too high."}, "notes": ["It is in a supercell of 64 atoms that repeats every 9.7 Å.", "In the compound the chemical potential of Ga is at most its element's, and wherever it is lower, the vacancy costs less by as much.", "An element's sites are numbered in the order in which the structure lists them."], "caution": "The crystal's structure or ground state is in some doubt; see the notes after the results.", "structure": {"cell": {"a": 5.463, "b": 10.586, "c": 4.029}, "sites": [["Pd", "2a", 0, 0, 0], ["Pd", "4g", 0.0987, 0.2688, 0], ["Pd", "4h", 0.1878, 0.6046, 0.5], ["Ga", "2c", 0, 0.5, 0], ["Ga", "4h", 0.1514, 0.8541, 0.5]], "relaxed_in": "r²SCAN", "starting_structure": "a calculated one from the Materials Project"}, "values": {"formation_energy_with_its_atom_put_in_its_element_eV": 1.46, "the_same_with_no_atom_moved_eV": 1.63, "element_as": "α-Ga (space group Cmce)", "change_of_net_moment_muB": 0.0}, "ground_state": {"method": "r²SCAN", "program": "dft", "energy_above_hull_meV_per_atom": 13, "magnetic_order": "none"}, "notes_on_the_results": {"notes": ["Of the sites that DFT relaxed, the cheapest is Ga2. The energy with no atom moved is rough, since it adds the gain by relaxing as found on the relaxation's coarser k-points.", "Relaxing moves the nearest atoms: 10 Pd by between 0.07 Å inwards and 0.06 Å outwards.", "The final run's finer k-points lowered the vacancy's energy by 0.17 eV, which is included. A learned potential (PET-OMat) gave DFT its first guesses, and found no other low minimum by pushing the atoms around this vacancy. Also relaxed: Ga1, 0.08 eV higher (its largest move is Ga's 0.12 Å).", "The remaining notes are on the crystal's structure and ground state.", "Learned potentials relaxed some other structures of this formula and put them higher, and DFT didn't calculate them, so one may still be lower."]}, "run_times": {"this_property": ["The learned potential PET-OMat, relaxations of a supercell with a vacancy (63 atoms, 2 defect positions): 59 s on 16 vCPUs (AMD EPYC).", "r²SCAN relaxation in a fixed cell, 3 runs (16 k-points, 4 steps): from 32 s to 48 s (both of those: 63 atoms) on 16 vCPUs (AMD EPYC), summing to 2.1 min.", "r²SCAN single point, 9 runs: from 21 s (63 atoms, 16 k-points) to 3.7 min (63 atoms, 180 k-points) on 16 vCPUs (AMD EPYC), summing to 11 min.", "r²SCAN single point (16 atoms, 64 k-points): 14 s on 4 vCPUs (AMD EPYC).", "Together these used 3.8 vCPU-hours.", "Its runs, timed or not, include those on the perfect crystal, but not any shared ones behind its element's energy."]}}